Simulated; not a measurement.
{"formula": "Ca3AgAu3", "space_group": "Imm2", "property": "orbital make-up of the electronic states", "method": {"name": "r²SCAN, with Löwdin's projections of the states", "program": "our DFT code", "known_error": "In our tests on 61 crystals, our DFT code and VASP agreed within 0.05 eV on a centre and 1 point on a share nine times in ten, but another choice of orbitals often changes a share by 10 to 60% of itself, and typically moves a centre by 0.1 eV, or by 0.3 for an early metal's d and 0.7 for a metal's p."}, "notes": ["Our DFT code projects the states on free atoms' orbitals, made orthogonal by Löwdin's method, and our own script averages over energy, so counts and shares are approximate.", "A shell's centre is the mean energy of the middle 80% of its filled states, over all its element's atoms, and its marks are the means around their 10% and 90% points. Its count includes its share of the bonds, so a formally empty shell has one too.", "Energies are from the Fermi level, and states are counted down to −12 eV. A shell may have gaps between its marks, so its centre is a mean and needn't be a level. Weight in a distant band can pull a mark far out, and the centre too.", "Densities of states are of both spins, and are converged to about 5%, except beside narrow peaks and in dips. Those at the Fermi level are averaged over about 0.1 eV, so beside a steep edge they take in its tail.", "The empty d shell of Ca is projected on for the shares, and not for the counts.", "The d shell of Ca is wide enough to take in part of the neighbours' states, so its weight at the Fermi level can be too high.", "These states are calculated without spin–orbit coupling, which would split Au 5d."], "caution": "Some of these results are doubtful; see the notes after them.", "values": {"filled_shells": {"Ag 4d": {"electrons_per_atom": 9.9, "centre_eV": -4.98, "lower_mark_eV": -5.9, "upper_mark_eV": -3.8}, "Au 5d": {"electrons_per_atom": 9.8, "centre_eV": -4.67, "lower_mark_eV": -5.7, "upper_mark_eV": -3.7}}, "states_at_the_fermi_level_per_eV_per_atom": 0.43, "mean_states_per_eV_per_atom_in_ranges_from_the_fermi_level": {"−1.5 to 0 eV": 0.33, "−0.3 to 0 eV": 0.38, "0 to 0.3 eV": 0.41, "0 to 1.5 eV": 0.57}, "shares_at_the_fermi_level_percent": {"Ca 3d": 36, "Au 5d": 4, "Ag 4d": 1, "the rest": 59}, "states_at_the_fermi_level_per_eV_per_atom_of_its_element": {"Ca 3d": 0.37, "Ag 4d": 0.03, "Au 5d": 0.038}}, "structure": {"cell": {"a": 3.904, "b": 4.437, "c": 19.895}, "sites": [["Ca", "2a", 0, 0, 0], ["Ca", "2a", 0, 0, 0.3779], ["Ca", "2b", 0, 0.5, 0.1814], ["Ag", "2b", 0, 0.5, 0.7561], ["Au", "2a", 0, 0, 0.5335], ["Au", "2a", 0, 0, 0.8415], ["Au", "2b", 0, 0.5, 0.6207]], "relaxed_in": "r²SCAN", "starting_structure": "a calculated one from the Alexandria database"}, "ground_state": {"method": "r²SCAN", "program": "our DFT code", "energy_above_hull_meV_per_atom": 41, "magnetic_order": "none"}, "notes_on_the_results": {"notes": ["Within 1.5 eV of the Fermi level the density of states, per eV and atom and averaged over about 0.1 eV, is highest (0.68) at +1.00 eV. Within 1.5 eV of the Fermi level it is lowest (0.17) at the lower end of that range.", "The rest of the states lies in shells that aren't named, such as most elements' outer s, or in no orbital, as between the atoms. At the Fermi level it is so large that the named shells are a poor description. Most metals' empty p shells aren't projected on, so their neighbours' counts and shares take in part of that weight."]}, "run_times": {"this_property": ["Our DFT code, r²SCAN single point with density of states, 2 runs (7 atoms, 9×9×9 k-mesh, 17×17×17 k-mesh for the density of states): 52 to 71 s each on 16 vCPUs (AMD EPYC).", "Of these, the runs added for the analysis of the shells (methods run: r²SCAN) used 19 vCPU-minutes.", "Of these, the runs added for the analysis of the Fermi level (methods run: r²SCAN) used 14 vCPU-minutes.", "A calculation may also rest on runs that weren't added for it."]}}